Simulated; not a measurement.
{"formula": "TlGd(SeO4)2", "space_group": "P-3m1", "property": "Mössbauer parameters", "of": {"nucleus": "155Gd"}, "method": {"name": "r²SCAN", "program": "dft", "known_error": "In our tests its isomer shifts missed 17 measured ones by 0.02 mm/s on average, of a range of 0.7."}, "notes": ["The parameters are for atoms at rest. Velocities are for the γ ray of 86.5 keV. The coupling is eQVzz, for the ground level's tabulated quadrupole moment Q of +1270 mb (Stone, IAEA, INDC(NDS)-0833, 2021).", "The isomer shift is against a source in SmPd₃, from the density at the nucleus by a straight line that is fitted to the measured shifts of 17 sites. Thirteen of those sites are in closely related silicides, and none is in an oxide. In our tests on three metals, Vzz was 0.4 to 1.6 times the measured one.", "Spin–orbit coupling is left out, which can move the gradients at and beside Tl and Gd. In our tests it moved some heavy elements' by next to nothing, and Bi's in Bi₂Se₃ by over half.", "The gradients are those of the magnetic state, whose order, uneven filling of the orbitals or slight distortion can give a site a gradient or an asymmetry that the structure's symmetry forbids.", "The remaining notes are on the crystal's structure and ground state.", "The gap in r²SCAN is typically 20 to 30% too narrow, by our tests.", "r²SCAN can choose the wrong magnetic order, or give one to a crystal that really has none."], "caution": "The crystal's structure or ground state is in some doubt; see the notes after the results.", "structure": {"cell": {"a": 5.717, "c": 7.927}, "sites": [["Tl", "1a", 0, 0, 0], ["Gd", "1b", 0, 0, 0.5], ["Se", "2d", "1/3", "2/3", 0.2448], ["O", "2d", "1/3", "2/3", 0.0415], ["O", "6i", 0.178, 0.822, 0.3204]], "relaxed_in": "r²SCAN", "starting_structure": "a calculated one from the Open Quantum Materials Database"}, "values": {"sites": {"Gd": {"isomer_shift_mm_per_s": 0.58, "quadrupole_coupling_mm_per_s": -1.56, "Vzz_1e21_V_per_m2": -3.53, "asymmetry": 0, "Vzz_axis": "along c"}}}, "ground_state": {"method": "r²SCAN", "program": "dft", "energy_above_hull_meV_per_atom": 3, "magnetic_order": "ferromagnetic", "kind_of_order_is_decided_in_this_method": false}, "notes_on_the_results": {"notes": ["No hyperfine field is given, since in our tests at Eu and Gd its contact part was 3 to 8 times the whole measured field.", "The remaining notes are on the crystal's structure and ground state.", "The magnetic order is undecided, since the lowest states are too close to rank with confidence.", "The gap depends on the order: in r²SCAN and on the same k-points, another state, with opposed spins and no net moment, has a gap that is 0.10 eV wider."]}, "run_times": {"this_property": ["r²SCAN single point with electric field gradients (12 atoms, 288 k-points, spin-polarised): 24 s on 16 vCPUs (Intel Xeon)."]}}